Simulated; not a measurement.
{"formula": "Mg6CrO8", "space_group": "Fm-3m", "property": "magnetocrystalline anisotropy and orbital moments", "method": {"name": "r²SCAN with spin–orbit coupling, by second variation with a local stand-in for r²SCAN's exchange–correlation kernel in the spins' response", "program": "dft", "known_error": "On insulators with first-row d³ or high-spin d⁵ ions in our tests, it missed the measured anisotropy by up to 0.35 meV per magnetic atom."}, "notes": ["These values belong to the calculated collinear order, which may well not be the real one, and another order would have others.", "The finest k-mesh has 2,744 points, with 89 empty bands and a smearing of 0.1 eV.", "By its cubic symmetry the crystal has no anisotropy of second order.", "The remaining notes are on the crystal's structure and ground state.", "r²SCAN+U can choose the wrong magnetic order, or give one to a crystal that really has none."], "caution": "Some of these results are doubtful; see the notes after them.", "values": {"anisotropy_constant_MJ_per_m3": null}, "structure": {"cell": {"a": 8.378}, "sites": [["Mg", "24d", 0, 0.25, 0.25], ["Cr", "4a", 0, 0, 0], ["O", "8c", 0.25, 0.25, 0.25], ["O", "24e", 0.2294, 0, 0]], "relaxed_in": "r²SCAN+U (U = 1 eV on Cr)", "starting_structure": "a calculated one from the Alexandria database"}, "ground_state": {"method": "r²SCAN+U", "program": "dft", "energy_above_hull_meV_per_atom": 26, "magnetic_order": "ferromagnetic", "kind_of_order_is_decided_in_this_method": false}, "notes_on_the_results": {"notes": ["The cell in which it was calculated lacks the crystal's cubic symmetry, so the constant below is only that cell's error, and isn't given as a value.", "None of the figures below is given as a value, since r²SCAN loses the gap that the crystal has in its ground state.", "Spin–orbit coupling is added to the collinear state by second variation. In r²SCAN the spin moments within atomic spheres are Cr 1.73 μB. This calculation leaves out the U, so its moments and gap differ from the ground state's. The net spin moment gives μ₀M = 0.16 T.", "The easy axis comes out as [1 1 −1]. Spins at right angles to it, along [1 −1 0], cost 0.0168 meV per magnetic atom more, so K = 0.0183 MJ/m³, to within about 0.0263 from the k-points and their smearing. The order has less symmetry than the crystal, and these directions are for one of its domains.", "Orbital moments within atomic spheres, in second variation, with the spins along [1 1 −1] and then along [1 −1 0], and positive where parallel to the atom's spin: Cr −0.092 and −0.091 μB.", "The remaining notes are on the crystal's structure and ground state.", "The magnetic order is undecided, since the lowest states are too close to rank with confidence.", "The gap depends on the order: in r²SCAN+U and on the same k-points, another state, with opposed spins and no net moment, has a gap that is 0.12 eV wider.", "In our tests on oxides of tetravalent or pentavalent Cr, so narrow a gap in r²SCAN with a U was typically a quarter of HSE06's. So it may be several times too narrow, though the only one that we could set against measurement was too wide."]}, "run_times": {"this_property": ["r²SCAN single point with force-theorem magnetic anisotropy (15 atoms, 5×5×5 k-mesh, spin-polarised): 44 s on 4 vCPUs (AMD EPYC).", "r²SCAN single point with force-theorem magnetic anisotropy, 2 runs (15 atoms, 7×7×7 k-mesh, spin-polarised): 30 s and 71 s (14×14×14 k-mesh for the non-self-consistent bands) on 16 vCPUs (AMD EPYC).", "pymatgen, Ewald sums of magnetic dipoles: 2 s on 4 vCPUs (Intel Xeon).", "Together these used 30 vCPU-minutes."]}}